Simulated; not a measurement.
{"formula": "GeSi", "space_group": "F-43m", "property": "point defect", "of": {"defect": "Sb on Ge's site"}, "method": {"name": "HSE06 supercell at one k-point, with the atoms relaxed from where r²SCAN left them after a search in PBEsol, and corrected for its size, with r²SCAN's changes of energy in a larger supercell of 128 atoms", "program": "VASP 6.6.1, with our DFT code for the band gap and the permittivities, and pydefect 0.10.1 for the correction", "known_error": "Twenty donors' levels were 0.13 eV from measured ones on average, but the eight deeper than 0.1 eV were 0.3 off and the worst 1.2; those tests had no larger supercell and no relaxation in the hybrid. This method failed a later check on impurities of many sorts, though it would have passed without the cases in Ge. It missed 11 of 52 measured levels, and we allowed at most a fifth. With each missed one put at a band edge, it was off by 17% of the gap on average, and a guess of mid-gap by 24%. That leaves out 54 more, which it hadn't settled or hadn't been run for. Of the 33 in hosts other than Ge it missed 2, and was off by 9%, against that guess's 24%."}, "notes": ["Charges from +1 to −1 were calculated, in a supercell of 54 atoms whose images lie 11.8 Å apart. There, at one mean-value k-point, away from Γ, VASP relaxed ten defect structures with PBEsol, and then, with r²SCAN, the best at each charge that the defect held. A relaxation stops, often at its first step in the second functional, once it is predicted to gain under 4 meV more in the first or 8 meV in the second, and that gain is counted. One that runs out of steps may have up to 50 meV left. The size correction (after Kumagai and Oba) uses a static permittivity of 13.0.", "Only the nearest neighbours are listed, so longer bonds may be left out.", "A shallow level's depth isn't the hybrid's own, since the model takes its mass and permittivity from the study in r²SCAN."], "caution": "Some of these results are doubtful; see the notes after them.", "values": {"host_band_gap_eV": 1.1, "stable_charges": [1, 0], "further_charges_may_be_stable": true, "transition_levels": [{"charges": "+1/0", "above_valence_band_eV": 1.08, "below_conduction_band_eV": 0.02, "kind": "shallow donor"}]}, "structure": {"cell": {"a": 5.545}, "sites": [["Ge", "4a", 0, 0, 0], ["Si", "4c", 0.25, 0.25, 0.25]], "relaxed_in": "r²SCAN", "starting_structure": "a calculated one from the Materials Project"}, "ground_state": {"method": "r²SCAN", "program": "our DFT code", "energy_above_hull_meV_per_atom": 13, "magnetic_order": "none"}, "notes_on_the_results": {"notes": ["VASP then relaxed the perfect cell and two of the defect's structures in HSE06, on the same lattice. The perfect cell's atoms hardly moved. The valence-band top is the perfect cell's highest level, moved by r²SCAN's step from its k-point to the true top, and the gap of 1.1 eV is HSE06's by our DFT code.", "With r²SCAN, VASP also relaxed the states that are stable or nearly so in a larger supercell, of 128 atoms whose images lie 15.7 Å apart, and corrected them likewise. That changed their energies by −0.01 eV at +1. HSE06 wasn't run in that cell, and its energies at those charges are given the same changes.", "As the Fermi level rises through the gap, the defect's charge goes from +1 to 0. (+1/0) is shallow: no deeper state of its electron was found, and a hydrogen-like model with a calculated band mass of 0.29 free-electron masses binds it by roughly 0.023 eV. No negative state was found to be stable in the gap.", "Counting from the valence-band top, the study from r²SCAN's energies, in the same gap, has (+1/0) shallow, about 0.023 eV from the conduction-band bottom by a hydrogen-like model.", "At a charge of +1, it has 4 Si at 2.55 Å, where Ge had 4 Si at 2.40 Å.", "The defect's own relaxation in HSE06 gained 0.00 eV at +1 and 0.00 eV at 0.", "At a charge of −1 the extra electrons spread widely from each of the search's usual starting structures that settled in PBEsol, whose conduction band lies too low. So four distorted starting structures were relaxed again at a k-point where that band lies 0.15 eV higher. None gave a settled structure with those electrons localised in the gap. A DX centre isn't ruled out.", "Another form of this crystal is 5 meV per atom lower, so this one may be unstable to a distortion that this supercell can't hold.", "The functionals r²SCAN, HSE06 and DD-RSH-CAM agree that this defect can turn positive (a donor level), and that it is stable at a charge of +1 and 0. A level counts here however deep it is, and needn't dope the crystal. Further charges may be stable in each. The one level that can be compared is (+1/0): r²SCAN, HSE06 and DD-RSH-CAM make it shallow by the same hydrogen-like model, and differ by 1% of the gap. These results aren't independent: each hybrid starts from r²SCAN's structures and spins and tries no other charge, and r²SCAN takes HSE06's band edges.", "Across a series of dopants on Ge's site in this crystal, r²SCAN, HSE06 and DD-RSH-CAM mostly agree on the trend of the levels that all three give as values. Among 18 dopants, 131 pairs of those levels have the same charges and lie at least 5% of the gap apart in some functional, and all three put 125 of these pairs in the same order. That leaves out any level that one of them doesn't settle, on which they may agree less. On whether a dopant can turn positive, negative, both or neither anywhere in the gap, they agree for 22 of the 24 whose stable charges all three give.", "The remaining notes are on the crystal's structure and ground state.", "At its size, the gap in r²SCAN is typically 20 to 40% too narrow, by our tests, and can be under half the real one."]}, "run_times": {"this_property": ["Our DFT code, r²SCAN single point (2 atoms, 6×6×6 k-mesh): 2 s on 4 vCPUs (AMD EPYC 9R05).", "Our DFT code, HSE06 single point with band energies (2 atoms, 7×7×7 k-mesh, bands at 3 k-points): 6 s on 16 vCPUs (AMD EPYC).", "Our DFT code, r²SCAN single point with band energies (2 atoms, 432 k-points, bands at 4 k-points): 3 s on 4 vCPUs (Intel Xeon 6975P-C).", "Our DFT code, r²SCAN DFPT Γ-point phonons, permittivity and Born charges with their ground state (2 atoms, 7×7×7 k-mesh, 10×10×10 k-mesh for the density and further k-points of its own for the field's response): 12 s on 4 vCPUs (Intel Xeon 6975P-C).", "pydefect, finite-size charge corrections, 11 runs: 1 to 3 s each on 4 vCPUs (AMD EPYC), summing to 20 s.", "Its runs, timed or not, include those on the perfect crystal, and the semilocal search for the defect's structures."]}}